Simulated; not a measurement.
{"formula": "PdSc6S4", "space_group": "Cmcm", "property": "electric field gradients and quadrupole couplings", "method": {"name": "r²SCAN", "program": "dft", "known_error": "In our tests on 74 crystals, 83 quadrupole couplings of various elements lay typically 10% from the measured ones, and within 25% four times in five, though small ones can be far off."}, "notes": ["The gradients are for atoms at rest. Vzz is the tensor's principal value of largest size. A coupling is the size of eQVzz/h, for the isotope's tabulated quadrupole moment Q (Stone, IAEA, INDC(NDS)-0833, 2021). A site's number counts its element's sites in the structure's order."], "caution": "Some of these results are doubtful; see the notes after them.", "structure": {"cell": {"a": 3.621, "b": 12.076, "c": 18.846}, "sites": [["Pd", "4c", 0, 0.166, 0.25], ["Sc", "4a", 0, 0, 0], ["Sc", "4c", 0, 0.8324, 0.25], ["Sc", "8f", 0, 0.2742, 0.0883], ["Sc", "8f", 0, 0.446, 0.665], ["S", "8f", 0, 0.0863, 0.6241], ["S", "8f", 0, 0.3598, 0.5396]], "relaxed_in": "r²SCAN", "starting_structure": "a guess, made by putting other elements into another crystal's structure, and relaxing or resizing it with learned potentials"}, "values": {"sites": {"Pd": {"Vzz_1e21_V_per_m2": null}, "Sc1": {"Vzz_1e21_V_per_m2": -0.96, "asymmetry": 0.2, "Vzz_axis": "towards a neighbouring S", "isotope": "45Sc", "quadrupole_coupling_size_MHz": 5.09, "highest_NQR_line_MHz": 1.09}, "Sc2": {"Vzz_1e21_V_per_m2": 0.28, "asymmetry": 0.21, "Vzz_axis": "along a", "isotope": "45Sc", "quadrupole_coupling_size_MHz": 1.48, "highest_NQR_line_MHz": 0.315}, "Sc3": {"Vzz_1e21_V_per_m2": -0.22, "asymmetry": 0.8, "Vzz_axis": "along b", "isotope": "45Sc", "quadrupole_coupling_size_MHz": 1.16, "highest_NQR_line_MHz": 0.232}, "Sc4": {"Vzz_1e21_V_per_m2": -1.42, "asymmetry": 0.81, "Vzz_axis": "at 60° to its shortest bond (to S)", "isotope": "45Sc", "quadrupole_coupling_size_MHz": 7.55, "highest_NQR_line_MHz": 1.5}, "S1": {"Vzz_1e21_V_per_m2": -0.45, "asymmetry": 0.43, "isotope": "33S", "quadrupole_coupling_size_MHz": 0.759, "highest_NQR_line_MHz": 0.391}, "S2": {"Vzz_1e21_V_per_m2": 0.46, "asymmetry": 0.15, "isotope": "33S", "quadrupole_coupling_size_MHz": 0.773, "highest_NQR_line_MHz": 0.388}}}, "ground_state": {"method": "r²SCAN", "program": "dft", "energy_above_hull_meV_per_atom": 2, "magnetic_order": "none"}, "notes_on_the_results": {"notes": ["In 10²¹ V/m², Vzz comes out as −11.5 (asymmetry 0.55) at Pd. That isn't given as a value, since it's what is left of large parts that cancel, on which our codes have disagreed.", "At Sc1, a coarser mesh of k-points changes the gradient by 8%.", "At Sc2, a coarser mesh of k-points changes the gradient by 7%.", "At Sc3, a coarser mesh of k-points changes the gradient by 14%.", "At S1 and S2, a coarser mesh of k-points may change the gradient by up to a quarter, or by 0.04 × 10²¹ V/m² where it is small.", "Where the asymmetry is near 1, Vzz's sign and axis say little."]}, "run_times": {"this_property": ["r²SCAN single point with electric field gradients, 2 runs (22 atoms): 35 s (216 k-points) and 64 s (540 k-points) on 16 vCPUs (Intel Xeon)."]}}